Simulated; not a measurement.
{"series": "Reductive elimination of H–iPr from MH3(iPr), in the gas", "what_changes": "the central atom, M", "about": "These values are gathered from the members' own records, and the series may have further members that aren't given here. A pair of members is compared in the methods that have both. The methods disagree on it if two put it in opposite orders, each by more than any stated margin, and it's otherwise too close to tell if one is within that margin. Signs are counted likewise. A percentage is null where the mean size is within the margin. Agreement between methods doesn't show that they're right.", "quantities": [{"quantity": "the reaction's enthalpy at 298 K, in kJ/mol", "methods_and_checks": ["Single points, in Gaussian bases, on PBE0-D3(BJ) structures, with shared vibrational and spin–orbit terms. CCSD(T) is in a triple-zeta basis, with MP2's correction to quadruple zeta. A member may never have been made. The check that follows covers only the members that are marked as within it. On 16 measured enthalpies of reductive elimination (of H2, CH4, SiH4 or a halogen, mostly from groups 13 and 14), ωB97M-V is off by a mean of 11 kJ/mol (3.7%), and passes the marks that were set beforehand."], "members": [{"member": "SiH3(iPr)", "note": "It's within the check.", "ωB97M-V": 214.8, "PBE0-D3(BJ)": 229.7, "r²SCAN-D4": 235.5, "ωB97M(2)": 219.1, "CCSD(T)": 215.6}, {"member": "GeH3(iPr)", "ωB97M-V": 124.3, "PBE0-D3(BJ)": 138.4, "r²SCAN-D4": 144.5, "ωB97M(2)": 135.7, "CCSD(T)": 132.5}, {"member": "SnH3(iPr)", "ωB97M-V": 49.4, "PBE0-D3(BJ)": 54.4, "r²SCAN-D4": 55.9, "ωB97M(2)": 53.1, "CCSD(T)": 48.1}], "agreement": {"margin": 4.0, "all methods": {"on_each_member's_sign": {"agree": 3, "disagree": 0}, "on_each_pair's_order": {"agree": 3, "disagree": 0}}, "PBE0-D3(BJ) against ωB97M-V": {"on_each_member's_sign": {"agree": 3, "disagree": 0}, "on_each_pair's_order": {"agree": 3, "disagree": 0}, "mean_difference": 11.3, "mean_absolute_difference_as_percent_of_the_mean_size": 8.8, "mean_absolute_difference_in_changes_between_members_as_percent_of_their_mean_size": 6.0}, "r²SCAN-D4 against ωB97M-V": {"on_each_member's_sign": {"agree": 3, "disagree": 0}, "on_each_pair's_order": {"agree": 3, "disagree": 0}, "mean_difference": 15.8, "mean_absolute_difference_as_percent_of_the_mean_size": 12.2, "mean_absolute_difference_in_changes_between_members_as_percent_of_their_mean_size": 8.6}, "ωB97M(2) against ωB97M-V": {"on_each_member's_sign": {"agree": 3, "disagree": 0}, "on_each_pair's_order": {"agree": 3, "disagree": 0}, "mean_difference": 6.47, "mean_absolute_difference_as_percent_of_the_mean_size": 5.0, "mean_absolute_difference_in_changes_between_members_as_percent_of_their_mean_size": 4.7}, "CCSD(T) against ωB97M-V": {"on_each_member's_sign": {"agree": 3, "disagree": 0}, "on_each_pair's_order": {"agree": 3, "disagree": 0}, "mean_difference": 2.57, "mean_absolute_difference_as_percent_of_the_mean_size": 2.7, "mean_absolute_difference_in_changes_between_members_as_percent_of_their_mean_size": 5.7}}}, {"quantity": "the saddle point's enthalpy over the separate reactants at 298 K, in kJ/mol", "methods_and_checks": ["Single points, in Gaussian bases, on PBE0-D3(BJ) structures, with shared vibrational and spin–orbit terms. CCSD(T) is in a triple-zeta basis, with MP2's correction to quadruple zeta. A member may never have been made. The check that follows covers only the members that are marked as within it. A check on 9 measured activation energies (of β-hydride elimination from alkyls of B, Al and Ga, and of the decay of SiH4, Si2H6 and GeH4) missed its marks, as only 5 gave a saddle in PBE0. With ωB97M-V added for such saddles, 9 of the same cases give one, and ωB97M-V is off by a mean of 10 kJ/mol (6.3%), and most on Si2H6, whose saddle lies under its products. Its changes between like molecules are 83% off, and too few are clear for a verdict."], "members": [{"member": "SiH3(iPr)", "note": "It's within the check.", "ωB97M-V": 284.3, "PBE0-D3(BJ)": 268.7, "r²SCAN-D4": 260.3, "ωB97M(2)": 287.1, "CCSD(T)": 277.0}, {"member": "GeH3(iPr)", "note": "It's within the check.", "ωB97M-V": 251.5, "PBE0-D3(BJ)": 237.8, "r²SCAN-D4": 225.9, "ωB97M(2)": 254.2, "CCSD(T)": 239.8}, {"member": "SnH3(iPr)", "ωB97M-V": 225.5, "PBE0-D3(BJ)": 205.3, "r²SCAN-D4": 190.8, "ωB97M(2)": 221.9, "CCSD(T)": 203.8}], "agreement": {"margin": 4.0, "all methods": {"on_each_member's_sign": {"agree": 3, "disagree": 0}, "on_each_pair's_order": {"agree": 3, "disagree": 0}}, "PBE0-D3(BJ) against ωB97M-V": {"on_each_member's_sign": {"agree": 3, "disagree": 0}, "on_each_pair's_order": {"agree": 3, "disagree": 0}, "mean_difference": -16.5, "mean_absolute_difference_as_percent_of_the_mean_size": 6.5, "mean_absolute_difference_in_changes_between_members_as_percent_of_their_mean_size": 11.1}, "r²SCAN-D4 against ωB97M-V": {"on_each_member's_sign": {"agree": 3, "disagree": 0}, "on_each_pair's_order": {"agree": 3, "disagree": 0}, "mean_difference": -28.1, "mean_absolute_difference_as_percent_of_the_mean_size": 11.1, "mean_absolute_difference_in_changes_between_members_as_percent_of_their_mean_size": 18.2}, "ωB97M(2) against ωB97M-V": {"on_each_member's_sign": {"agree": 3, "disagree": 0}, "on_each_pair's_order": {"agree": 3, "disagree": 0}, "mean_difference": 0.633, "mean_absolute_difference_as_percent_of_the_mean_size": 1.2, "mean_absolute_difference_in_changes_between_members_as_percent_of_their_mean_size": 10.9}, "CCSD(T) against ωB97M-V": {"on_each_member's_sign": {"agree": 3, "disagree": 0}, "on_each_pair's_order": {"agree": 3, "disagree": 0}, "mean_difference": -13.6, "mean_absolute_difference_as_percent_of_the_mean_size": 5.3, "mean_absolute_difference_in_changes_between_members_as_percent_of_their_mean_size": 24.5}}}]}